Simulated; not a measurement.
{"formula": "CsSr2TaO5", "space_group": "Immm", "property": "electric field gradients and quadrupole couplings", "method": {"name": "r²SCAN", "program": "dft", "known_error": "In our tests on 74 crystals, 83 quadrupole couplings of various elements lay typically 10% from the measured ones, and within 25% four times in five, though small ones can be far off."}, "notes": ["The gradients are for atoms at rest. Vzz is the tensor's principal value of largest size. A coupling is the size of eQVzz/h, for the isotope's tabulated quadrupole moment Q (Stone, IAEA, INDC(NDS)-0833, 2021). A site's number counts its element's sites in the structure's order.", "Spin–orbit coupling is left out, which can move the gradients at and beside Ta. In our tests it moved some heavy elements' by next to nothing, and Bi's in Bi₂Se₃ by over half.", "The remaining notes are on the crystal's structure and ground state.", "In a wide-gap oxide of Ti, V, Nb, Ta, Mo or W, the gap in r²SCAN is typically 0 to 15% below the measured edge of absorption, by our tests."], "caution": "Some of these results are doubtful; see the notes after them.", "structure": {"cell": {"a": 4.056, "b": 6.447, "c": 11.35}, "sites": [["Cs", "2a", 0, 0, 0], ["Sr", "4j", 0.5, 0, 0.2744], ["Ta", "2c", 0.5, 0.5, 0], ["O", "2d", 0.5, 0, 0.5], ["O", "8l", 0, 0.2077, 0.3694]], "relaxed_in": "r²SCAN", "starting_structure": "a guess, made by putting other elements into another crystal's structure, and relaxing or resizing it with learned potentials"}, "values": {"sites": {"Cs": {"Vzz_1e21_V_per_m2": 20.8, "asymmetry": 0.41, "isotope": "133Cs", "quadrupole_coupling_size_MHz": 1.73, "highest_NQR_line_MHz": 0.364}, "Sr": {"Vzz_1e21_V_per_m2": 5.12, "asymmetry": 0.19, "isotope": "87Sr", "quadrupole_coupling_size_MHz": 37.7, "highest_NQR_line_MHz": 6.27}, "Ta": {"Vzz_1e21_V_per_m2": -23.8, "asymmetry": 0.86, "isotope": "181Ta", "quadrupole_coupling_size_MHz": 1826, "highest_NQR_line_MHz": 360}, "O1": {"Vzz_1e21_V_per_m2": 3.09, "asymmetry": 0.27, "Vzz_axis": "along a (towards a neighbouring Ta)", "isotope": "17O", "quadrupole_coupling_size_MHz": 1.91, "highest_NQR_line_MHz": 0.566}, "O2": {"Vzz_1e21_V_per_m2": -1.41, "asymmetry": 0.85, "Vzz_axis": "at 57° to its shortest bond (to Ta)", "isotope": "17O", "quadrupole_coupling_size_MHz": 0.876, "highest_NQR_line_MHz": 0.237}}}, "ground_state": {"method": "r²SCAN", "program": "dft", "energy_above_hull_meV_per_atom": 7, "magnetic_order": "none"}, "notes_on_the_results": {"notes": ["By Löwdin's projections, O1's p orbital along the axis of Vzz holds 1.61 electrons, and the two across it 1.68 each on average; O2's p orbital along the axis of Vzz holds 1.67 electrons, and the two across it 1.65 each on average. These counts move charge from anions to cations, so they compare only between sites with like neighbours, and to about 0.03 electron. In our tests an imbalance of under 0.2 electron followed the gradient poorly.", "Where the asymmetry is near 1, Vzz's sign and axis say little."]}, "run_times": {"this_property": ["r²SCAN single point with electric field gradients (9 atoms, 240 k-points): 14 s on 4 vCPUs (Intel Xeon).", "r²SCAN single point (9 atoms, 240 k-points): 17 s on 4 vCPUs (Intel Xeon).", "Together these used 2.1 vCPU-minutes."]}}